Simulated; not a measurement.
{"formula": "Sc3Pd4Ge4", "space_group": "Immm", "property": "plasma frequency and Fermi velocity", "method": {"name": "r²SCAN", "program": "The DFT code and BoltzTraP2 26.3.1", "known_error": "In our tests on 28 metals, its plasma frequencies missed the measured ones by 13% in the median and were mostly too high, most of all in the magnets Fe and FeSn, at 1.7 and 2.6 times the measured."}, "notes": ["BoltzTraP2 interpolated the bands from 1272 irreducible k-points. The sums over the Fermi surface are at 300 K, without spin–orbit coupling. The plasma frequency is Drude's, unscreened. All electrons are taken to have one mean free path λ, which isn't calculated. Correlations that make electrons heavier are left out."], "values": {"plasma_frequency_eV": 2.9, "rms_fermi_velocity_1e5_m_per_s": 3.16, "resistivity_times_mean_free_path_1e-16_ohm_m2": 21.5, "lowest_plasma_frequency_eV": 2.22, "highest_plasma_frequency_eV": 3.45, "resistivity_times_mean_free_path_along_best_axis_1e-16_ohm_m2": 17.4, "resistivity_times_mean_free_path_along_worst_axis_1e-16_ohm_m2": 31.4}, "structure": {"cell": {"a": 4.007, "b": 6.991, "c": 13.428}, "sites": [["Sc", "2a", 0, 0, 0], ["Sc", "4j", 0.5, 0, 0.3769], ["Pd", "8l", 0, 0.2983, 0.3255], ["Ge", "4h", 0, 0.1865, 0.5], ["Ge", "4i", 0, 0, 0.22]], "relaxed_in": "r²SCAN", "starting_structure": "a calculated one from the Alexandria database"}, "ground_state": {"method": "r²SCAN", "program": "dft", "energy_above_hull_meV_per_atom": 9, "magnetic_order": "none"}, "notes_on_the_results": {"notes": ["The plasma frequency is 3.45 eV along a, 2.88 along c and 2.22 along b, with a root mean square of 2.90. On their own k-mesh, these sums have 0.55 states per eV and atom at the Fermi level.", "The resistivity times λ is 17.4 × 10⁻¹⁶ Ω m² along a, 19.7 along c and 31.4 along b, with a harmonic mean of 21.5."]}, "run_times": {"this_property": ["r²SCAN single point with band energies, 7 runs (11 atoms, 240 k-points): from 7 s (bands at 77 k-points) to 32 s (bands at 1,272 k-points) on 16 vCPUs (AMD EPYC), summing to 2.3 min.", "BoltzTraP2, band interpolation and Boltzmann transport, 4 runs (11 atoms, 6 bands): from 3 s (77 irreducible k-points) to 13 s (1,272 irreducible k-points) on 4 vCPUs (AMD EPYC), summing to 23 s.", "Together these used 39 vCPU-minutes."]}}